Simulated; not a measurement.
{"formula": "Ca2Ir3Sn", "space_group": "R-3m", "property": "Mössbauer parameters", "of": {"nucleus": "193Ir"}, "method": {"name": "r²SCAN", "program": "dft", "known_error": "These runs use's own PAW data, which differ from the ground state's."}, "notes": ["Spin–orbit coupling is left out, which can move the gradients at and beside Ir and Sn. In our tests it moved some heavy elements' by next to nothing, and Bi's in Bi₂Se₃ by over half.", "The line was fitted to shifts from −2.26 to +0.26 mm/s, so one outside that range may be further off."], "caution": "The crystal's structure or ground state is in some doubt; see the notes after the results.", "structure": {"cell": {"a": 5.559, "c": 12.875}, "sites": [["Ca", "6c", 0, 0, 0.3774], ["Ir", "9d", 0.5, 0, 0.5], ["Sn", "3a", 0, 0, 0]], "relaxed_in": "r²SCAN", "starting_structure": "a calculated one from the Alexandria database"}, "values": {"sites": {"Ir": {"isomer_shift_mm_per_s": 0.29, "quadrupole_splitting_mm_per_s": -3.47, "Vzz_1e21_V_per_m2": -22.4, "asymmetry": 0.18, "Vzz_axis": "at 41° to its shortest bond (to Sn)"}}}, "ground_state": {"method": "r²SCAN", "program": "dft", "energy_above_hull_meV_per_atom": 75, "magnetic_order": "none"}, "notes_on_the_results": {"notes": ["The parameters are for atoms at rest. Velocities are for the γ ray of 73 keV. The splitting has the sign of eQVzz, for the ground level's tabulated quadrupole moment Q of +751 mb (Stone, IAEA, INDC(NDS)-0833, 2021).", "By Löwdin's projections in the DFT code, Ir's d orbitals hold 8.16 electrons, and dxy + dx²−y² − (dxz + dyz)/2 − dz² is +0.25, with z along the axis of Vzz. These counts move charge from anions to cations, so they compare only between sites with like neighbours, and to about 0.03 electron. A positive imbalance makes Vzz more positive, but uneven p orbitals, which aren't counted, often outweigh it.", "The isomer shift is against Ir metal, from the density at the nucleus by a straight line that is fitted to the measured shifts of 7 sites. So few sites make the known error itself unsure, and five of them are complex ions, which we calculated in salts of our own choice.", "The remaining notes are on the crystal's structure and ground state.", "Spin–orbit coupling takes the ground state's density of states at the Fermi level from 0.70 to 0.93 per eV per atom. So large a change may come from a sharp peak, and is then unreliable."]}, "run_times": {"this_property": ["r²SCAN single point with electric field gradients (6 atoms, 15×15×15 k-mesh): 1.7 min on 4 vCPUs (Intel Xeon).", "r²SCAN single point with electric field gradients on a coarser k-mesh as a check (6 atoms, 12×12×12 k-mesh): 20 s on 4 vCPUs (Intel Xeon).", "r²SCAN single point (6 atoms, 9×9×9 k-mesh): 23 s on 4 vCPUs (Intel Xeon).", "Together these used 9.8 vCPU-minutes."]}}